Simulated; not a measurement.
{"material": "amorphous SiO₂/largely crystalline HfO₂ with an oxide layer of Tb, at 10.9×10¹⁴ cations/cm²", "family": "thinner and thicker dipole layers between amorphous silica and largely crystalline hafnia", "design": {"dopant": "Tb", "codopant": null, "share": 50, "cations": 12}, "added_cations_1e14_per_cm2": {"Tb": 10.88}, "method": "Learned potentials made this structure. NEP89 quenched the two films, and PET-MAD relaxed them, and then, with every mass set to 25 u, melted the middle of the stack at 5000 K, held it at 3200 K for 4.5 ps, cooled it to 1400 K in 9 ps and then to 100 K, and relaxed it. r²SCAN in our DFT code at 500 eV (PAW, Γ point, dipole correction) then relaxed it for up to 12 steps, towards 0.12 eV/Å. Atoms tagged 0 stayed where the potentials put them, and those tagged 2 moved as one body. The undoped stacks' and crystalline oxides' values were calculated beforehand in our DFT code, with the same PAW files. A threshold shift is the vacuum step of a blank, which is the same stack with a layer of HfO₂, less this stack's. The learned potential is poor for open 4f shells, so it melted Y in place of Tb, and only the DFT relaxation tells the two apart. There Tb is trivalent, with its 4f electrons held in the core, so their levels are left out of the gap. The blank's layer has as many cations as this one. What HSE06 adds to the blank is taken from a blank with eight. No cell was tested for whether bonds still join the silica to the hafnia.", "check_against_measurements": "At this dose the method failed its check. With La, Al and Y, mean shifts from the blank were 0.37 V off, where predicting no shift gives 0.29, though the three came out in the measured order. From the stack with no layer, which wasn't the check's zero, they were 0.20 V off. The measured values were interpolated or scaled from other doses, and the other elements and quantities are unchecked at this one. No measured shift was compared for Tb.", "limits": "There is no silicon channel, gate metal or fixed charge, and the layer was put at the interface by hand. The potentials have no explicit long-range electrostatics. PET-MAD's energies favour large dipoles more than r²SCAN's do, so it probably exaggerates differences between layers. The slab's free faces can set its gap. The melt's height is fixed by an assumed volume for each oxide, which the added thickness mostly repeats.", "note": "This is one small glass. Its step scatters from glass to glass by 0.6 to 1.2 V, depending on the layer, so only the mean of many is a prediction. A state's shares are as our DFT code divides it among the atoms, and another division would give other shares.", "caution": "Some of these results are doubtful; see the notes after them.", "zero_of_the_shifts": "The blank only adds HfO₂ to HfO₂, which should shift nothing, yet its vacuum step lies 0.41 ± 0.05 V from that of the stack with no layer, for an unknown cause. So the zero of these shifts is unsure by about that much, and those from the blank were mostly more negative than the measured ones.", "threshold_shift_of_all_cells_V": {"mean": -0.633, "standard_error": 0.089, "cells": 128, "mean_from_the_stack_with_no_layer": -0.223}, "r2SCAN": {"vacuum_step_hafnia_less_silica_eV": -1.248, "slab_gap_eV": 4.138, "highest_filled_state_shares": {"O": 0.95, "Si": 0.0, "Hf": 0.02, "Tb": 0.03}, "lowest_empty_state_shares": {"O": 0.52, "Si": 0.03, "Hf": 0.22, "Tb": 0.23}, "threshold_shift_V": -0.5, "largest_force_left_eV_per_angstrom": 0.38, "dopants": {"Tb": {"effective_coordination_number": 4.95, "oxygen_bond_angstrom": 2.262, "share_of_its_oxygens_on_Si": 0.56, "share_of_its_oxygens_on_Hf": 0.39}}, "Si_O_Si_bridges": 39, "oxygens_on_one_Si": 18, "O_O_bonds": 0}, "structure_from_the_learned_potentials": {"cell_angstrom": [10.5, 10.5, 31.0], "elements": "O Si O O O Si Si Si Si O O Si O O O O Si O O O O O O Si O Si O O O O O Si O O O O Si O O Si O O Si O Si Si O O O Si Si Si Si O Si Si O Si O O O Si Si O O O O O O O O O O Hf O O O Hf Hf Hf O O O Hf O O O O Hf Hf Hf Hf O Hf Hf O O O O O Hf Hf O O O Hf Hf Hf O O O O O O O Hf O O O O O O O Hf O O Hf Hf Hf O O Hf O O O O Hf O O O O O O Hf O Tb O O O O O O O O O O O Tb O Tb Tb Tb O Tb Tb O Tb Tb Tb Tb O O O Tb", "tags": "100111011111110000011000110101110111101010111000010100011101000001110001222211122121211111112122112221212221222211121112211212122111221122112212111111111111111111111111111111", "positions_angstrom": [[1.821, 10.244, 12.385], [4.524, 10.298, 6.062], [1.972, 4.996, 6.608], [3.204, 10.227, 10.24], [5.504, 2.44, 12.557], [1.944, 10.27, 14.072], [3.104, 3.962, 7.178], [8.474, 4.164, 14.674], [5.782, 8.88, 11.335], [1.112, 6.806, 13.311], [6.394, 5.427, 12.98], [1.263, 7.395, 14.885], [3.38, 0.492, 14.232], [7.428, 3.229, 10.81], [4.598, 0.019, 7.7], [3.506, 0.895, 5.398], [0.924, 6.164, 7.073], [7.426, 4.479, 6.455], [9.435, 8.549, 8.772], [2.005, 3.558, 17.917], [5.104, 9.882, 12.396], [1.912, 10.171, 7.003], [0.801, 6.593, 8.642], [9.848, 1.529, 6.406], [9.588, 3.055, 15.231], [5.867, 5.851, 11.539], [3.828, 8.836, 5.838], [7.408, 8.913, 11.518], [4.62, 3.964, 6.511], [10.316, 8.031, 15.241], [2.206, 5.413, 11.049], [0.01, 7.661, 9.624], [3.237, 8.404, 8.356], [7.87, 3.055, 13.547], [3.503, 5.86, 13.342], [9.426, 9.754, 12.733], [2.143, 9.252, 11.109], [7.57, 10.186, 7.655], [9.916, 7.02, 10.953], [2.565, 8.672, 6.882], [0.972, 8.922, 10.099], [9.697, 3.078, 6.813], [7.04, 2.563, 12.227], [5.353, 7.378, 11.617], [2.446, 6.413, 12.313], [2.15, 1.126, 6.282], [9.974, 0.565, 7.719], [9.91, 5.659, 6.689], [6.497, 2.114, 7.042], [3.301, 4.389, 10.306], [7.138, 0.727, 6.472], [8.416, 10.197, 11.56], [8.919, 4.444, 7.161], [8.658, 4.427, 8.779], [4.135, 9.626, 8.985], [7.331, 4.42, 9.695], [5.484, 9.253, 9.777], [3.468, 3.585, 17.072], [6.092, 4.233, 8.657], [7.725, 1.03, 12.234], [2.488, 2.455, 7.177], [8.942, 10.105, 8.537], [6.124, 3.7, 7.114], [1.508, 7.546, 6.399], [8.492, 1.073, 5.627], [4.731, 4.93, 10.871], [8.798, 0.169, 10.064], [7.128, 5.808, 10.487], [3.309, 4.565, 8.643], [6.03, 0.002, 5.526], [0.724, 1.404, 5.549], [2.235, 8.768, 14.718], [3.617, 2.726, 23.784], [5.367, 3.842, 24.065], [0.12, 5.253, 23.583], [5.36, 5.213, 25.534], [0.18, 9.571, 19.747], [7.131, 0.13, 21.451], [7.02, 5.233, 21.473], [7.12, 1.26, 25.174], [7.118, 0.003, 23.592], [0.26, 1.878, 19.682], [1.866, 10.463, 25.546], [5.322, 2.815, 19.892], [7.114, 7.977, 23.775], [5.319, 9.324, 21.924], [1.888, 9.394, 21.881], [3.494, 1.617, 19.888], [1.836, 8.077, 20.287], [3.584, 0.238, 21.458], [0.233, 5.484, 21.537], [1.905, 2.978, 20.181], [3.605, 5.253, 23.583], [8.905, 2.269, 18.903], [8.871, 3.841, 24.068], [8.864, 5.216, 25.535], [3.692, 4.138, 19.965], [4.989, 7.384, 15.408], [8.872, 10.464, 25.544], [5.368, 10.464, 25.548], [5.365, 9.094, 24.075], [3.63, 5.481, 21.453], [3.614, 0.002, 23.591], [8.7, 1.336, 20.98], [0.12, 2.726, 23.785], [3.611, 6.504, 25.168], [1.868, 3.844, 24.071], [0.053, 0.362, 21.303], [0.119, 0.004, 23.587], [0.113, 7.978, 23.778], [5.371, 2.406, 25.594], [1.86, 7.657, 25.598], [8.899, 4.499, 21.857], [5.398, 3.973, 21.893], [6.897, 1.664, 18.904], [3.618, 1.257, 25.174], [1.802, 1.4, 21.641], [3.596, 6.951, 19.872], [7.45, 6.974, 20.56], [1.87, 2.406, 25.602], [5.365, 7.654, 25.596], [1.979, 6.631, 21.768], [3.606, 9.482, 19.808], [7.112, 6.507, 25.164], [10.386, 7.206, 20.624], [7.11, 5.252, 23.579], [5.466, 7.917, 20.238], [8.865, 9.094, 24.071], [0.119, 1.255, 25.175], [0.643, 0.543, 14.686], [1.542, 7.738, 18.251], [8.836, 8.22, 19.751], [7.121, 2.727, 23.781], [8.861, 7.656, 25.595], [2.927, 2.984, 15.676], [1.874, 4.07, 21.956], [1.863, 9.094, 24.072], [3.613, 7.977, 23.784], [9.229, 3.969, 17.988], [0.744, 4.693, 19.811], [1.864, 5.214, 25.545], [8.868, 2.407, 25.601], [8.861, 9.379, 21.834], [0.113, 6.508, 25.168], [8.683, 9.066, 17.927], [7.111, 10.396, 17.49], [1.667, 0.431, 17.244], [4.962, 9.741, 16.962], [5.338, 6.525, 21.705], [1.822, 6.394, 16.005], [3.075, 2.876, 10.783], [4.231, 5.023, 16.89], [9.147, 5.446, 14.012], [7.158, 10.424, 15.225], [6.779, 4.279, 19.659], [7.272, 4.623, 15.716], [4.549, 2.584, 17.818], [0.192, 9.359, 17.272], [2.775, 7.904, 11.688], [3.595, 0.48, 18.014], [3.801, 1.324, 12.072], [5.067, 5.351, 14.672], [9.259, 1.104, 17.313], [8.839, 0.936, 14.334], [0.424, 5.609, 17.878], [5.82, 7.112, 18.393], [3.873, 7.165, 17.328], [0.888, 2.242, 16.29], [5.128, 9.48, 14.756], [9.358, 7.281, 12.972], [6.935, 9.443, 19.817], [9.099, 6.642, 18.342], [5.486, 1.341, 21.332], [7.368, 5.457, 17.85]]}, "structure_after_r2SCAN": {"cell_angstrom": [10.5, 10.5, 31.0], "elements": "O Si O O O Si Si Si Si O O Si O O O O Si O O O O O O Si O Si O O O O O Si O O O O Si O O Si O O Si O Si Si O O O Si Si Si Si O Si Si O Si O O O Si Si O O O O O O O O O O Hf O O O Hf Hf Hf O O O Hf O O O O Hf Hf Hf Hf O Hf Hf O O O O O Hf Hf O O O Hf Hf Hf O O O O O O O Hf O O O O O O O Hf O O Hf Hf Hf O O Hf O O O O Hf O O O O O O Hf O Tb O O O O O O O O O O O Tb O Tb Tb Tb O Tb Tb O Tb Tb Tb Tb O O O Tb", "tags": "100111011111110000011000110101110111101010111000010100011101000001110001222211122121211111112122112221212221222211121112211212122111221122112212111111111111111111111111111111", "positions_angstrom": [[1.876, 10.245, 12.299], [4.524, 10.298, 6.062], [1.972, 4.996, 6.608], [3.215, 10.332, 10.156], [5.558, 2.522, 12.724], [1.956, 10.37, 13.945], [3.104, 3.962, 7.178], [8.696, 4.396, 14.541], [5.852, 8.926, 11.333], [1.213, 7.048, 13.122], [6.356, 5.04, 12.742], [1.402, 7.52, 14.711], [3.237, 0.846, 14.16], [7.384, 3.347, 10.82], [4.598, 0.019, 7.7], [3.506, 0.895, 5.398], [0.924, 6.164, 7.073], [7.426, 4.479, 6.455], [9.435, 8.549, 8.772], [2.342, 3.618, 17.46], [5.086, 10.002, 12.255], [1.912, 10.171, 7.003], [0.801, 6.593, 8.642], [9.848, 1.529, 6.406], [10.025, 3.513, 15.043], [5.91, 5.913, 11.478], [3.828, 8.836, 5.838], [7.461, 9.123, 11.493], [4.62, 3.964, 6.511], [10.473, 8.172, 15.084], [2.125, 5.51, 10.963], [0.025, 7.676, 9.606], [3.237, 8.404, 8.356], [8.097, 3.176, 13.534], [3.522, 5.915, 13.196], [9.483, 10.001, 12.677], [2.216, 9.296, 11.013], [7.57, 10.186, 7.655], [9.922, 7.045, 10.921], [2.565, 8.672, 6.882], [1.0, 8.93, 10.075], [9.697, 3.078, 6.813], [7.062, 2.798, 12.303], [5.666, 7.454, 11.95], [2.509, 6.527, 12.167], [2.15, 1.126, 6.282], [9.974, 0.565, 7.719], [9.91, 5.659, 6.689], [6.497, 2.114, 7.042], [3.291, 4.546, 10.275], [7.138, 0.727, 6.472], [8.432, 10.442, 11.545], [8.919, 4.444, 7.161], [8.658, 4.427, 8.779], [4.135, 9.626, 8.985], [7.33, 4.488, 9.672], [5.438, 9.091, 9.771], [3.879, 3.878, 16.872], [6.092, 4.233, 8.657], [7.716, 1.234, 12.21], [2.488, 2.455, 7.177], [8.942, 10.105, 8.537], [6.124, 3.7, 7.114], [1.508, 7.546, 6.399], [8.492, 1.073, 5.627], [4.65, 5.327, 10.69], [8.812, 0.279, 10.015], [7.126, 5.923, 10.381], [3.309, 4.565, 8.643], [6.03, 0.002, 5.526], [0.724, 1.404, 5.549], [2.382, 8.919, 14.638], [3.764, 2.998, 23.346], [5.514, 4.114, 23.628], [0.268, 5.524, 23.146], [5.508, 5.485, 25.096], [0.387, 9.826, 19.366], [7.284, 0.496, 20.992], [7.174, 5.505, 21.059], [7.267, 1.531, 24.737], [7.265, 0.274, 23.155], [0.359, 2.114, 19.202], [2.013, 10.735, 25.109], [5.463, 3.053, 19.646], [7.262, 8.248, 23.338], [5.454, 9.592, 21.512], [2.047, 9.635, 21.477], [3.669, 1.874, 19.541], [1.976, 8.345, 19.866], [3.719, 0.486, 21.075], [0.399, 5.696, 21.076], [2.03, 3.192, 19.72], [3.753, 5.525, 23.146], [9.003, 2.531, 18.486], [9.018, 4.113, 23.63], [9.011, 5.488, 25.097], [3.822, 4.373, 19.547], [5.144, 7.442, 15.122], [9.02, 10.735, 25.107], [5.515, 10.736, 25.11], [5.512, 9.366, 23.637], [3.757, 5.737, 21.017], [3.762, 0.274, 23.153], [8.909, 1.661, 20.704], [0.267, 2.998, 23.348], [3.758, 6.776, 24.731], [2.015, 4.115, 23.634], [0.189, 0.626, 20.908], [0.266, 0.276, 23.149], [0.261, 8.25, 23.341], [5.518, 2.678, 25.157], [2.007, 7.928, 25.161], [9.055, 4.768, 21.415], [5.528, 4.238, 21.487], [7.046, 1.791, 18.884], [3.766, 1.529, 24.737], [1.92, 1.659, 21.206], [3.752, 7.209, 19.471], [7.604, 7.231, 20.181], [2.017, 2.678, 25.164], [5.513, 7.926, 25.159], [2.1, 6.88, 21.33], [3.748, 9.746, 19.419], [7.26, 6.778, 24.726], [10.558, 7.377, 20.058], [7.257, 5.524, 23.142], [5.611, 8.198, 19.918], [9.013, 9.366, 23.633], [0.267, 1.527, 24.737], [0.636, 0.589, 14.553], [1.764, 8.134, 17.79], [8.984, 8.493, 19.369], [7.269, 2.999, 23.343], [9.008, 7.928, 25.158], [3.593, 3.586, 15.279], [2.002, 4.314, 21.504], [2.011, 9.366, 23.634], [3.76, 8.249, 23.347], [9.202, 4.303, 17.773], [0.937, 4.917, 19.325], [2.011, 5.486, 25.108], [9.016, 2.679, 25.164], [9.008, 9.648, 21.387], [0.261, 6.78, 24.731], [8.902, 9.484, 17.642], [7.146, 10.577, 17.248], [1.783, 0.897, 16.843], [4.93, 9.834, 16.662], [5.477, 6.764, 21.314], [1.943, 6.428, 15.737], [3.17, 3.059, 10.841], [4.653, 5.31, 16.9], [9.13, 5.744, 13.817], [7.204, 10.394, 14.997], [6.849, 4.546, 19.29], [7.429, 4.739, 15.528], [4.883, 2.742, 17.499], [0.398, 9.7, 16.895], [2.979, 7.971, 11.502], [3.688, 0.747, 17.666], [3.892, 1.458, 12.031], [5.087, 5.293, 14.515], [8.948, 1.464, 16.784], [8.891, 1.142, 14.396], [0.377, 5.871, 17.469], [6.008, 7.577, 18.035], [4.018, 7.491, 17.059], [1.553, 2.613, 15.506], [5.247, 9.502, 14.524], [9.421, 7.615, 12.883], [7.077, 9.688, 19.462], [9.125, 7.005, 17.871], [5.573, 1.61, 21.114], [7.342, 5.783, 17.509]]}, "notes_on_the_results": {"known_limit": "Where our DFT code holds a lanthanide's 4f shell in the core, it uses pslibrary's PAW files with an added f projector. That projector was set by agreement with VASP, so a repeat in VASP isn't wholly independent. "}, "run_times": ["melt and quench of 2 cells with the learned potential PET-MAD, 64 runs (174 atoms): 2,714 to 5,619 s each on 4 vCPUs (AMD EPYC, Intel Xeon).", "r²SCAN relaxation in our DFT code, 128 runs (174 atoms): 144 to 793 s each on 16 vCPUs (AMD EPYC, Intel Xeon).", "HSE06 single point in our DFT code, 4 runs (174 atoms): 538 to 1,112 s each on 16 vCPUs (AMD EPYC, Intel Xeon)."]}